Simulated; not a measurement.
{"formula": "Cs3HgBr6", "space_group": "Cmc2_1", "property": "plasma frequency and Fermi velocity", "method": {"name": "r²SCAN+rVV10", "program": "The DFT code and BoltzTraP2 26.3.1", "known_error": "In our tests on 28 metals, its plasma frequencies missed the measured ones by 13% in the median and were mostly too high, most of all in the magnets Fe and FeSn, at 1.7 and 2.6 times the measured."}, "notes": ["BoltzTraP2 interpolated the bands from 833 irreducible k-points. The sums over the Fermi surface are at 300 K, without spin–orbit coupling. The plasma frequency is Drude's, unscreened. All electrons are taken to have one mean free path λ, which isn't calculated. Correlations that make electrons heavier are left out."], "caution": "Some of these results are doubtful; see the notes after them.", "values": {"plasma_frequency_eV": 2.13, "rms_fermi_velocity_1e5_m_per_s": 12.6, "resistivity_times_mean_free_path_1e-16_ohm_m2": 137, "lowest_plasma_frequency_eV": 0.0, "highest_plasma_frequency_eV": 3.68, "resistivity_times_mean_free_path_along_best_axis_1e-16_ohm_m2": 45.6, "resistivity_times_mean_free_path_along_worst_axis_1e-16_ohm_m2": null}, "structure": {"cell": {"a": 14.984, "b": 18.851, "c": 5.79}, "sites": [["Cs", "4a", 0, 0.1086, 0.5], ["Cs", "8b", 0.1578, 0.3836, 0.0033], ["Hg", "4a", 0, 0.2937, 0.5081], ["Br", "4a", 0, 0.238, 0.0014], ["Br", "4a", 0, 0.4367, 0.5043], ["Br", "8b", 0.1675, 0.2641, 0.5015], ["Br", "8b", 0.1735, -0.0002, 0.2525]], "relaxed_in": "r²SCAN+rVV10", "starting_structure": "a calculated one from the Alexandria database"}, "ground_state": {"method": "r²SCAN+rVV10", "program": "dft", "energy_above_hull_meV_per_atom": 69, "magnetic_order": "none"}, "notes_on_the_results": {"notes": ["The plasma frequency is 0.00 eV in the ab plane and 3.68 along c, with a root mean square of 2.13. On their own k-mesh, these sums have 0.044 states per eV and atom at the Fermi level.", "The resistivity times λ is over 100000 × 10⁻¹⁶ Ω m² in the ab plane and 45.6 along c, with a harmonic mean of 137. A product of over 999 isn't given as a value, since it is only rough, and the k-mesh's noise can make it far too low.", "A plasma frequency under 0.2 eV may be mostly the k-mesh's noise.", "Its free electrons move almost only along one direction. Such a metal often opens a gap by a Peierls distortion, which needs a larger cell or less symmetry than the relaxation allows.", "The remaining notes are on the crystal's structure and ground state.", "The crystal's relaxation moved far from the starting structure.", "The crystal's structure is within 0.1 Å of space group Cmcm.", "By the formula's charges, there are holes on its Hg or its anions, which r²SCAN+rVV10 may spread too far. So the real crystal may have moments or a gap, as most other salts with such holes do in our calculations."]}, "run_times": {"this_property": ["r²SCAN+rVV10 single point with band energies, 9 runs (20 atoms, 72 k-points): from 44 s (bands at 26 k-points) to 6.5 min (bands at 833 k-points) on 16 vCPUs (Intel Xeon), summing to 24 min.", "BoltzTraP2, band interpolation and Boltzmann transport, 5 runs (20 atoms, 2 bands): from 2 s (139 irreducible k-points) to 7 s (833 irreducible k-points) on 4 vCPUs (AMD EPYC), summing to 18 s.", "Together these used 6.4 vCPU-hours."]}}